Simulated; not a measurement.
{"molecule": "BFBr2", "what": "The cross section and rate for the ionisation of dibromofluoroborane by electrons, with its polarisability, in the gas", "formula": "BBr2F", "about": "Each species is calculated as one molecule in vacuum, in its lowest form found. Molecules are chosen to fill series, and some have never been made.", "series": ["The ions of MFBr2, in the gas", "The ions of BBr2X, in the gas", "The ions of BFX2, in the gas", "The ions of BF₃₋ₙBrₙ, in the gas", "The ions of BFBrₙ, in the gas"], "method": {"structure": "The lowest form found of the neutral, a singlet, from starts that the learned potential OrbMol-v2 proposed. It was relaxed in ωB97X-D3(BJ), in PySCF.", "cross_section": "The binary-encounter-Bethe (BEB) model of Kim and Rudd (Phys. Rev. A 50, 3954), a formula with no fitted constant, on the binding and kinetic energies of Hartree–Fock orbitals from PySCF 2.15.1. Those are in def2-TZVP. The level with the largest share (94%) of the orbital that ωB97X-D3(BJ)'s ion lacks is moved to ωB97M-V's vertical ionisation energy, as is any that lies above that, and the others keep Hartree–Fock's energies, which are often too deep. The rates depend strongly on those levels, so they're rougher than the peak. It's the total over all the ions that a collision gives, but leaves out excitation followed by autoionisation. Orbitals of like energies are listed together. Atoms beyond Ne have that basis uncontracted, and SBKJC core potentials, after Huo and Kim (Chem. Phys. Lett. 319, 576). Ionisation from those cores is left out.", "on_G₀W₀'s_levels": "The same sum, on ωB97X-D3(BJ)'s orbitals in that basis, with their binding energies from PySCF's G₀W₀ (density-fitted, by analytic continuation), and with no level moved. Each estimates a band of the photoelectron spectrum, without spin–orbit coupling, though beyond about 20 eV a real band often breaks up into satellites. Levels that DFT puts deeper than 40 eV only keep DFT's energies, and are marked so. A level's make-up is Löwdin's, in the free atoms' orbitals.", "dipole_and_polarisability": "ωB97M-V without its VV10 term, in PySCF, with all electrons in x2c-TZVPPall and diffuse functions. The polarisability is the electronic part alone, from the dipole in small static fields."}, "checks_against_measurements": ["On 13 measured peak cross sections of main-group molecules (etchants, CO2 and halides of Si, Ga, Ge and Sn), BEB on Hartree–Fock's levels is off by a mean of 1.54 Å² (20.6%), and it misses the limits that were set beforehand (20% in values, 50% in their differences, and 85% of those with the right sign). Its mean signed error is -9.8%, and its largest is 3.71 Å². Its differences between related molecules are 38% off, and 10 of the 11 that are clearly not zero have the right sign. On those 13, BEB on G₀W₀'s levels is off by 22.7%, and misses the limits too. On 7 more (alcohols, oxides of nitrogen and C2H2), which are too few to judge, the two are off by 12.5% and 20.6%, or 16.1% and 19.5% with a rough value for SiMe4.", "The rates, and the cross sections away from the peak, aren't checked.", "On 240 measured photoelectron bands up to 20 eV, of 50 small closed-shell molecules with no metal (matched in order), G₀W₀ is off by a mean of 0.24 eV (1.6%) and at most 1.0 eV, which passes the limit of 3% that was set beforehand. On 58 measured first bands of closed shells, many with heavy atoms, G₀W₀ is off by a mean of 0.15 eV (1.3%) and at most 0.5 eV, which passes the limit of 3% that was set beforehand. Radicals' aren't checked.", "On 16 measured polarisabilities (of hydrides, halides, three metallocenes and OsO4), ωB97M-V is off by a mean of 0.31 Å³ (3.6%), which passes the limit of 6% that was set beforehand, as do its trends. Its mean signed error is -2.2%, and its largest is 0.93 Å³. Its differences between related molecules are 11% off, and 23 of the 23 that are clearly not zero have the right sign."], "vertical_ionisation_energy_eV": {"ωB97M-V": 11.0, "PBE0-D3(BJ)": 10.75, "r²SCAN-D4": 10.62, "B2GP-PLYP-D3(BJ)": 10.93, "CCSD(T)": 11.09}, "Hartree–Fock_orbitals_[binding_eV,kinetic_eV,electrons]": [[11.5, 19.9, 2, "moved to the ionisation energy"], [11.9, 18.4, 2], [12.6, 19.1, 2], [12.9, 19.3, 2], [14.0, 30.4, 2], [17.0, 26.0, 2], [19.5, 78.3, 2], [19.9, 75.8, 2], [22.3, 78.0, 2], [28.8, 14.3, 2], [29.7, 15.3, 2], [45.2, 102.9, 2], [211.7, 296.9, 2], [716.8, 1013.3, 2]], "BEB_cross_section_Å²": {"12 eV": 0.149, "15 eV": 1.39, "20 eV": 3.63, "30 eV": 6.71, "50 eV": 9.18, "70 eV": 9.65, "100 eV": 9.32, "200 eV": 7.32, "500 eV": 4.28, "1000 eV": 2.6}, "its_peak": {"eV": 72, "Å²": 9.65}, "BEB_rate_coefficient_for_Maxwellian_electrons_m³_per_s": {"kT = 2 eV": {"value": 1.8e-16, "with_the_methods'_highest_and_lowest_ionisation_energies": [1.8e-16, 2e-16]}, "kT = 3 eV": {"value": 1.7e-15, "with_the_methods'_highest_and_lowest_ionisation_energies": [1.7e-15, 1.9e-15]}, "kT = 5 eV": {"value": 1.2e-14, "with_the_methods'_highest_and_lowest_ionisation_energies": [1.2e-14, 1.3e-14]}, "kT = 10 eV": {"value": 6.7e-14, "with_the_methods'_highest_and_lowest_ionisation_energies": [6.7e-14, 6.9e-14]}}, "on_G₀W₀'s_levels": {"G₀W₀_levels_[binding_eV,kinetic_eV,electrons,make-up]": [[11.1, 20.5, 2, "99% Br 4p"], [11.4, 18.6, 2, "100% Br 4p"], [12.1, 19.8, 2, "94% Br 4p"], [12.4, 22.5, 2, "80% Br 4p"], [13.3, 38.6, 2, "67% Br 4p, 22% F 2p"], [16.0, 28.9, 2, "58% Br 4p"], [17.3, 75.5, 2, "85% F 2p"], [17.5, 67.9, 2, "73% F 2p"], [19.9, 77.5, 2, "76% F 2p"], [24.8, 14.5, 2, "79% Br 4s, 20% B 2p"], [25.5, 15.4, 2, "76% Br 4s"], [38.8, 103.3, 2, "81% F 2s"], [190.8, 296.5, 2, "100% B 1s", "DFT's"], [675.1, 1012.8, 2, "100% F 1s", "DFT's"]], "BEB_cross_section_Å²": {"12 eV": 0.187, "15 eV": 1.62, "20 eV": 4.05, "30 eV": 7.43, "50 eV": 10.1, "70 eV": 10.5, "100 eV": 10.1, "200 eV": 7.95, "500 eV": 4.64, "1000 eV": 2.81}, "its_peak": {"eV": 70, "Å²": 10.5}, "BEB_rate_coefficient_for_Maxwellian_electrons_m³_per_s": {"kT = 2 eV": 2.1e-16, "kT = 3 eV": 2e-15, "kT = 5 eV": 1.4e-14, "kT = 10 eV": 7.4e-14}, "agreement": "Its first level, at 11.08 eV, is within 1% of ωB97M-V's vertical ionisation energy without its spin–orbit shift. Its peak is 9% above that on Hartree–Fock's levels, and its rate at kT = 3 eV is 15% above theirs."}, "in_ωB97M-V": {"dipole_moment_D": 0.34, "mean_polarisability_Å³": 8.41}, "atoms_in_ωB97X-D3(BJ)_Å": "B 0.000 0.000 0.000; F 0.203 0.774 -1.041; Br 1.407 -0.265 1.248; Br -1.692 -0.835 0.225", "run_times": ["ωB97X-D3(BJ) relaxations of a neutral species, with its vibrations, and its single points in four functionals and with spin–orbit coupling, and its ions at that structure, its Hartree–Fock orbitals and its dipole in small fields, in PySCF (4 atoms): 244 s on 4 vCPUs (AMD EPYC).", "ωB97X-D3(BJ) single points of a neutral and its cation, with the neutral's Hartree–Fock orbitals and G0W0 levels, in PySCF (4 atoms): 39 s on 4 vCPUs (AMD EPYC)."]}